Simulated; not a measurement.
{"formula": "Sr3In", "space_group": "P4/mmm", "property": "optical response and colour of a metal", "method": {"name": "r²SCAN", "program": "dft", "known_error": "In our tests on 21 metals, its reflectance near 633 nm missed the measured one by 4 percentage points in the median, but by 19 to 28 in copper, TiN and AuAl₂, and in an earlier test by 38 in VN."}, "notes": ["The spectrum is that of independent particles, without local fields or spin–orbit coupling. The free electrons' damping isn't calculated, but taken as 0.1 eV. The transitions between bands are smeared by 0.1 eV, and their lifetimes, which would smooth peaks and dips, are left out.", "A reflectance is a flat surface's at normal incidence, and the colour is that of its mirror reflection in daylight. They and ε are means over polarisations. The film is free-standing and has that mean ε, and the sunlight is AM1.5G. The sphere is far smaller than the wavelength, and a value for a range is a mean over photon energy. The dip is the lowest clear local minimum from 390 to 750 nm, and its place is only rough.", "These are the figures of the magnetic order that is given, and can change much with that order. The plasma energy and colour can be far off if the moments are false.", "The lowest plasmon is taken as the first energy at which ε₁ rises through zero with an ε₂ under 2, or under 5 if that zero is sharp. The strongest peak of energy loss can lie far higher. Over 8 eV ε₁ often grazes zero, so the plasmon can be many eV wide, and another zero could have counted. Its energy hasn't been tested against measurement."], "caution": "The crystal's structure or ground state is in some doubt; see the notes after the results.", "values": {"unscreened_plasma_energy_of_free_electrons_eV": 3.43, "polarisation_of_plasmon_and_onset": "none, as they are those of the mean ε", "lowest_plasmon_eV": 8.72, "interband_onset_eV": null, "reflectance_percent": {"450 nm": 40, "550 nm": 62, "633 nm": 67, "650 nm": 69}, "permittivity_at_633_nm": {"ε1": -7.2, "ε2": 5.5}, "dip_in_reflectance": {"wavelength_nm": 420, "reflectance_percent": 36}, "interband_ε2": {"0.5 eV": 68, "0.75 eV": 45, "1 eV": 24, "1.25 eV": 15, "1.5 eV": 10, "2 eV": 5.2, "3 eV": 4.3, "5 eV": 2.5}, "plasmonic_quality_−ε1/ε2_at_633_nm": 1.3, "colour_CIELAB": {"L*": 83, "a*": -2, "b*": 21, "C*": 21}, "sunlight_absorbed_by_an_opaque_piece_percent": 34, "daylight_through_a_10_nm_film_percent": 61, "width_of_hyperbolic_range_eV": 0.0, "absorption_of_a_small_sphere_in_water_um2_per_um3": {"400 to 700 nm": 52, "700 to 1350 nm": 7.1}, "mean_interband_ε2_from_800_to_2500_nm": 29}, "structure": {"cell": {"a": 4.139, "c": 10.466}, "sites": [["Sr", "1a", 0, 0, 0], ["Sr", "2h", 0.5, 0.5, 0.3149], ["In", "1b", 0, 0, 0.5]], "relaxed_in": "r²SCAN", "starting_structure": "a calculated one from the Alexandria database"}, "ground_state": {"method": "r²SCAN", "program": "dft", "energy_above_hull_meV_per_atom": 65, "magnetic_order": "ferromagnetic", "kind_of_order_is_decided_in_this_method": false}, "notes_on_the_results": {"notes": ["The free electrons' plasma energy is 3.43 eV (3.4 across c and 3.5 along c). With the transitions between bands, the lowest plasmon lies at 8.72 eV, where the mean ε₁ rises through zero and ε₂, with the free electrons' part, is 0.38.", "Up to 8 eV, the mean ε₂ of the transitions between bands has a local peak of 4.4 at 3.2 eV. It is already over 1 at 0.3 eV, the lowest energy that is looked at, so no onset is given. A clear window, in which it stays under 1 just above the plasmon, is looked for only where the plasmon lies under 5 eV.", "At 633 nm, depending on the polarisation, it reflects 70% across c and 61% along c, a contrast of 10 points by the unrounded values.", "Between 0.5 and 5 eV, a small sphere of it in water absorbs with its most prominent peak at 4.12 eV, where its cross-section for each volume is 96 μm² per μm³ and ε is −1.7 + 2.8i for the polarisation that absorbs most. The sphere's plasmon needs ε₁ near −3.5 and a small ε₂.", "From 4.45 eV to 5.32 eV, ε₁ is negative for one polarisation and positive for another. But to count as hyperbolic it has to be larger in size than ε₂ in both, and no such range is 0.05 eV wide. Within that stretch it comes nearest at 4.76 eV, where ε is −0.41 + 2.4i across c and 0.38 + 2.6i along c.", "The remaining notes are on the crystal's structure and ground state.", "The magnetic order is undecided, since the lowest states are too close to rank with confidence. DFT often gives a metal weak moments that the real one lacks, so this one's may not be real."]}, "run_times": {"this_property": ["r²SCAN single point with independent-particle optics (4 atoms, 1,152 k-points, 85 bands, k·p interpolation between the k-points, spin-polarised): 3.0 min on 4 vCPUs (AMD EPYC)."]}}